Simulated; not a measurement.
{"formula": "Hf2ZrB6", "space_group": "P6/mmm", "property": "optical response and colour of a metal", "method": {"name": "r²SCAN", "program": "dft", "known_error": "In our tests on 21 metals, its reflectance near 633 nm missed the measured one by 4 percentage points in the median, but by 19 to 28 in copper, TiN and AuAl₂, and in an earlier test by 38 in VN."}, "notes": ["The spectrum is that of independent particles, without local fields or spin–orbit coupling. The free electrons' damping isn't calculated, but taken as 0.1 eV. The transitions between bands are smeared by 0.1 eV, and their lifetimes, which would smooth peaks and dips, are left out.", "A reflectance is a flat surface's at normal incidence, and the colour is that of its mirror reflection in daylight. They and ε are means over polarisations. The film is free-standing and has that mean ε, and the sunlight is AM1.5G. The sphere is far smaller than the wavelength, and a value for a range is a mean over photon energy.", "The lowest plasmon is taken as the first energy at which ε₁ rises through zero with an ε₂ under 2, or under 5 if that zero is sharp. The strongest peak of energy loss can lie far higher. Over 8 eV ε₁ often grazes zero, so the plasmon can be many eV wide, and another zero could have counted. Its energy hasn't been tested against measurement."], "structure": {"cell": {"a": 5.451, "c": 3.503}, "sites": [["Hf", "2c", "1/3", "2/3", 0], ["Zr", "1a", 0, 0, 0], ["B", "6k", 0.3346, 0, 0.5]], "relaxed_in": "r²SCAN", "starting_structure": "a calculated one from the Alexandria database"}, "values": {"unscreened_plasma_energy_of_free_electrons_eV": 4.69, "least_unscreened_plasma_energy_over_polarisations_eV": 4.56, "polarisation_of_plasmon_and_onset": "none, as they are those of the mean ε", "lowest_plasmon_eV": 21.58, "interband_onset_eV": null, "reflectance_percent": {"450 nm": 51, "550 nm": 51, "633 nm": 53, "650 nm": 54}, "permittivity_at_633_nm": {"ε1": 3.1, "ε2": 22}, "interband_ε2": {"0.5 eV": 17, "0.75 eV": 22, "1 eV": 26, "1.25 eV": 27, "1.5 eV": 26, "2 eV": 21, "3 eV": 14, "5 eV": 8.0}, "colour_CIELAB": {"L*": 77, "a*": 1, "b*": 1, "C*": 1}, "sunlight_absorbed_by_an_opaque_piece_percent": 45, "daylight_through_a_10_nm_film_percent": 22, "width_of_hyperbolic_range_eV": 0.0, "absorption_of_a_small_sphere_in_water_um2_per_um3": {"400 to 700 nm": 13, "700 to 1350 nm": 4.8}, "mean_interband_ε2_from_800_to_2500_nm": 24}, "ground_state": {"method": "r²SCAN", "program": "dft", "energy_above_hull_meV_per_atom": 1, "magnetic_order": "none"}, "notes_on_the_results": {"notes": ["The free electrons' plasma energy is 4.69 eV (4.8 across c and 4.6 along c). The mean ε₁ first rises through zero at 0.81 eV, but with an ε₂ of 27 that is too damped to count as a plasmon. The lowest zero that is sharp, or has little loss, is the plasmon at 21.58 eV.", "Up to 8 eV, the mean ε₂ of the transitions between bands has a local peak of 27 at 1.3 eV. It is already over 1 at 0.3 eV, the lowest energy that is looked at, so no onset is given. A clear window, in which it stays under 1 just above the plasmon, is looked for only where the plasmon lies under 5 eV.", "The absorption of a small sphere of it in water has no strong, clear peak between 0.5 and 5 eV, but rises to 53 μm² per μm³ by 5 eV. The sphere's plasmon needs ε₁ near −3.5 and a small ε₂.", "From 4.55 eV to 5.32 eV, ε₁ is negative for one polarisation and positive for another, and that is the widest of several such stretches. But to count as hyperbolic it has to be larger in size than ε₂ in both, and no such range is 0.05 eV wide. Within that stretch it comes nearest at 5.06 eV, where ε is 1.6 + 7.9i across c and −1.6 + 7.9i along c."]}, "run_times": {"this_property": ["r²SCAN single point with independent-particle optics (9 atoms, 768 k-points, 90 bands, k·p interpolation between the k-points): 39 s on 4 vCPUs (AMD EPYC)."]}}